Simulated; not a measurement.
{"formula": "VWMo2", "space_group": "Fm-3m", "property": "phonon-limited electrical resistivity", "method": {"name": "Harmonic phonons and their coupling to the electrons by linear response in r²SCAN, without spin–orbit coupling, and then the Boltzmann equation, whose result our own script scales to the converged plasma energy", "program": "dft", "known_error": "In our tests it gave 0.35 to 1.6 times the measured resistivities of 37 compounds, and typically 0.85 times."}, "notes": ["W and Mo are ordered here on sites with like surroundings, over which a real sample may mix them at random. The resistivity is the ordered model's. Scattering by disorder is left out, and can far outweigh the phonons', so the disordered alloy's may be many times higher.", "The mesh of phonons stands for a supercell 13 Å wide. The electrons' smearing of 0.4 eV, with which the phonons were calculated, can hide a weak charge-density wave. For the sums over the Fermi surface, the phonons and their coupling were interpolated onto a much denser mesh.", "The wire is a square one along an edge of the cubic cell, whose walls scatter every electron diffusely. Wires in other directions may differ: in our two tests on cubic metals, they gave up to 7% more in NiAl, and about twice as much in ReO₃.", "Spin–orbit coupling is left out, which may matter with W.", "In our tests on 20 superconductors, λ in r²SCAN was typically 1.5 times the value inferred from experiment."], "caution": "Some of these results are doubtful; see the notes after them.", "values": {"resistivity_300K_microohm_cm": 4.3, "resistivity_rise_300K_percent_per_K": 0.39, "resistivity_77K_microohm_cm": 0.42, "resistivity_of_8nm_wire_along_best_of_three_axes_300K_microohm_cm": 15, "current_weighted_mean_free_path_300K_nm": 19, "drude_lifetime_300K_fs": 20, "electronic_thermal_conductivity_by_wiedemann_franz_300K_W_per_m_K": 170, "plasma_energy_eV": 7.5, "root_mean_square_fermi_speed_1e6_m_per_s": 0.85, "states_of_both_spins_at_fermi_level_per_eV_per_atom": 0.45, "electron_phonon_coupling_lambda": 0.23, "transport_electron_phonon_coupling": 0.23, "phonon_energy_below_which_half_of_the_transport_coupling_lies_meV": 28, "phonon_energy_below_which_half_of_the_resistivity_at_77K_lies_meV": 23}, "structure": {"cell": {"a": 6.227}, "sites": [["V", "4a", 0, 0, 0], ["W", "4b", 0.5, 0.5, 0.5], ["Mo", "8c", 0.25, 0.25, 0.25]], "relaxed_in": "r²SCAN", "starting_structure": "a calculated one from the Open Quantum Materials Database"}, "ground_state": {"method": "r²SCAN", "program": "dft", "energy_above_hull_meV_per_atom": 0, "magnetic_order": "none"}, "notes_on_the_results": {"notes": ["In μΩ cm, the resistivity is 1207 times the transport coupling, λ_tr, over the square of the plasma energy in eV, times 0.91 for how fully 300 K excites the phonons, and times 0.96 for the rest: the current favours the states that scatter least, and the bands change within kT of the Fermi level. The rise with temperature and the value at 77 K are by Ziman's formula, which at 77 K lay 10 to 80% above the full Boltzmann equation in our tests.", "The mean free path isn't scaled to the converged plasma energy, and its convergence with the mesh for the Fermi surface wasn't checked. With an eighth of the points on the mesh for the Fermi surface, the resistivity comes out within 1%, and the wire's differs by under 1%. The full mesh's density of states is within 3% of the converged one. The phonons' own mesh wasn't refined. The phonons were calculated directly at none of the wavevectors that would double the primitive cell, so an instability there could be missed."]}, "run_times": {"this_property": ["r²SCAN single point (4 atoms, 5×5×5 k-mesh): 4 s on 4 vCPUs (Intel Xeon).", "r²SCAN relaxation, 2 runs (4 atoms): 6 s (9×9×9 k-mesh, 3 steps) and 10 s (15×15×15 k-mesh, 2 steps) on 4 vCPUs (Intel Xeon).", "r²SCAN DFPT electron–phonon coupling with its ground state, Boltzmann resistivity and Eliashberg equations (4 atoms, 9×9×9 k-mesh, 3×3×3 q-mesh, 22×22×22 fine k- and q-mesh): 13 min on 16 vCPUs (Intel Xeon).", "Together these used 3.4 vCPU-hours."]}}